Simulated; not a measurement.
{"formula": "VS2", "space_group": "P6_3/mmc", "property": "refractive index and optical absorption", "method": {"name": "r²SCAN+rVV10 by independent particles, moved to HSE06's gap, without excitons, local fields, phonons or spin–orbit coupling", "program": "dft", "known_error": "We have no test on magnets, and in our tests on 54 other crystals with direct gaps over 1.2 eV, it missed the refractive index measured below the gap by 3% on average."}, "notes": ["In a magnet one shift for all transitions is crude, and those within an ion's own shell, which colour many such crystals, are missing. Local fields would lower the index and the absorption most for light polarised perpendicular to its layers. In our tests on four layered semiconductors, that index less the one within the layers was 0.2 to 0.6 too high, so a large birefringence may be half the real one, and a small one many times too small or of the wrong sign.", "HSE06 can open a false gap in a magnetic chalcogenide, pnictide or intermetallic compound of V, Cr, Fe, Co or Ni that is really a metal, or make a real gap far too wide: in one of our tests three times the measured one.", "The onsets share the error of HSE06's gap. In our tests on 44 magnetic insulators of 3d metals, HSE06 missed the measured gap, mostly an edge of absorption, by 0.7 eV on average, and was usually too wide.", "The remaining notes are on the crystal's structure and ground state.", "r²SCAN+rVV10 can choose the wrong magnetic order, or give one to a crystal that really has none."], "caution": "The crystal's structure or ground state is in some doubt; see the notes after the results.", "structure": {"cell": {"a": 3.177, "c": 12.077}, "sites": [["V", "2b", 0, 0, 0.25], ["S", "4f", "1/3", "2/3", 0.1275]], "relaxed_in": "r²SCAN+rVV10", "starting_structure": "a guess, made by putting other elements into a known structure and scaling its cell"}, "values": {"refractive_index_at_long_wavelengths": 3.86, "electronic_permittivity": 14.9, "refractive_index_at_589_nm": 4.01, "refractive_index_at_589_nm_by_polarisation": {"across c": 4.09, "along c": 3.88}, "birefringence_at_long_wavelengths": 0.695, "birefringence_at_589_nm": 0.205, "abbe_number": null, "onset_of_direct_absorption_at_1_per_μm_eV": 0.88, "onset_above_band_gap_eV": 0.24, "onset_of_direct_absorption_at_10_per_μm_eV": 1.27, "direct_absorption_at_589_nm_per_μm": 22, "efficiency_of_an_ideal_solar_cell_0.5_μm_thick_by_direct_absorption_percent": 17.3}, "ground_state": {"method": "r²SCAN+rVV10", "program": "dft", "energy_above_hull_meV_per_atom": 14, "magnetic_order": "antiferromagnetic"}, "notes_on_the_results": {"notes": ["Every transition is moved up by 0.11 eV, which makes the least direct gap 0.88 eV, as in HSE06. The band gap in HSE06 is 0.64 eV, and without phonons nothing is absorbed between the two.", "The transition across r²SCAN+rVV10's least direct gap, at H, is weak: its Kane energy 2|p|²/m is 0.82 eV, as a mean over polarisations (1.2 across c and 0.00 along c). No transition at that point up to 3.0 eV higher has a mean Kane energy of 1 eV.", "Some polarisation reaches 1 per μm at 0.88 eV, and at 1.22 eV all of them do, a spread of 0.34 eV. By axis, it is first reached at 0.88 eV across c and 1.22 eV along c.", "Up to 8 eV, the mean ε₂, smoothed by 0.1 eV, has peaks of 12 at 1.8 eV, 16 at 2.3 eV, 18 at 4.1 eV and 3.6 at 7.7 eV.", "Light of 589 nm lies above the direct gap, so the index there is the real part of a complex one, which we haven't tested and which can change fast with the wavelength. The mean index doesn't rise from 656 nm to 486, where it is 3.88 and 2.69, so it has no Abbe number.", "Sunlight (AM1.5G) offers 61.2 mA/cm² above the band gap of 0.64 eV, of which a film 500 nm thick on a mirror, with no reflection at its front, absorbs 52.0 by direct transitions. With only the radiative loss of a perfect absorber with that gap, a film's efficiency would be 17.3%.", "The remaining notes are on the crystal's structure and ground state.", "Calculated moments can open a gap as narrow as this crystal's in one that is really a metal, as r²SCAN's do in TaSe₂, though a real gap may also be wider."]}, "run_times": {"this_property": ["HSE06 single point with band energies, 3 runs (6 atoms, 98 k-points, spin-polarised): from 21 s to 31 s (both of those: bands at 5 k-points) on 16 vCPUs, summing to 73 s.", "PBEsol+U single point, 4 runs (6 atoms, 50 k-points, spin-polarised): 7 to 16 s each on 4 vCPUs (Intel Xeon), summing to 47 s.", "PBEsol+U search for the lowest filling of the orbitals (6 atoms, 50 k-points, spin-polarised, light settings): 13 s on 4 vCPUs (Intel Xeon).", "r²SCAN+rVV10 single point with independent-particle optics (6 atoms, 1,024 k-points, 57 bands, k·p interpolation between the k-points, spin-polarised): 92 s on 4 vCPUs (Intel Xeon).", "r²SCAN+rVV10 single point with independent-particle optics (6 atoms, 1,024 k-points, 1 k-point for the optics, 19 empty bands, spin-polarised): 85 s on 4 vCPUs (Intel Xeon).", "Together these used 35 vCPU-minutes."]}}